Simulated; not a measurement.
{"formula": "HfGeO4", "space_group": "I4_1/a", "property": "point defect", "of": {"defect": "Fe on Hf's site"}, "method": {"name": "HSE06 supercell at one k-point, with the atoms relaxed from where r²SCAN left them after a search in PBEsol, and corrected for its size", "program": "VASP 6.6.1, with our DFT code for the band gap and the permittivities, and pydefect 0.10.1 for the correction", "known_error": "Twelve levels of V to Ni in five semiconductors, none an oxide or halide, lay 0.2 eV too near the valence band on average and up to 0.75; those tests had no relaxation in the hybrid."}, "notes": ["Charges from +4 to −4 were calculated, in a supercell of 96 atoms whose images lie 9.7 Å apart. There, at one mean-value k-point, away from Γ, VASP relaxed 76 defect structures with PBEsol, and then, with r²SCAN, the best at each charge that the defect held. A relaxation stops, often at its first step in the second functional, once it is predicted to gain under 4 meV more in the first or 8 meV in the second, and that gain is counted. One that runs out of steps may have up to 50 meV left. The size correction (after Kumagai and Oba) uses a static permittivity of 13.9 to 17.3 by axis.", "The remaining notes are on the crystal's structure and ground state.", "The gap in r²SCAN is typically 20 to 30% too narrow, by our tests."], "caution": "Some of these results are doubtful; see the notes after them.", "structure": {"origin_choice": 2, "cell": {"a": 4.854, "c": 10.52}, "sites": [["Hf", "4a", 0, 0.25, 0.125], ["Ge", "4b", 0, 0.25, 0.625], ["O", "16f", 0.1725, 0.0183, 0.2933]], "relaxed_in": "r²SCAN", "starting_structure": "a measured one from the Crystallography Open Database"}, "values": {"stable_charges": null, "transition_levels": null}, "ground_state": {"method": "r²SCAN", "program": "our DFT code", "energy_above_hull_meV_per_atom": 0, "magnetic_order": "none"}, "notes_on_the_results": {"notes": ["VASP then relaxed the perfect cell and eight of the defect's structures in HSE06, on the same lattice. The perfect cell's atoms hardly moved. The valence-band top is the perfect cell's highest level, moved by r²SCAN's step from its k-point to the true top. The gap of 6.24 eV is HSE06's by our DFT code on r²SCAN's structure, plus the 0.03 eV by which relaxing widened it at the cell's k-point. These values leave out spin–orbit coupling, which hardly changes the ground state's gap.", "With r²SCAN, VASP also ran the states that are stable or nearly so in a larger supercell, of 192 atoms whose images lie 13.7 Å apart, but at a charge of −4, a carrier that was held in the first cell didn't stay localised there. So they all keep the first cell's energies, of which that state's is less sure than usual.", "Its levels in HSE06 aren't settled, since not every run finished soundly.", "Counting from the valence-band top, the study from r²SCAN's energies, in HSE06's gap of 6.21 eV on r²SCAN's structure, has (+3/−1) at 0.97 eV; (−1/−2) at 3.86 eV; (−2/−4) unsettled at 5.42 eV. Not all of that study's levels are settled.", "These further numbers aren't settled. By HSE06's own states, at +3, +2, +1, −1, −2 and −4, (+2/−1) lies 1.10 eV above the valence-band top, (−1/−2) lies 2.80 eV below the conduction-band bottom and (−2/−4) lies 0.82 eV below the conduction-band bottom."]}, "run_times": {"this_property": ["Our DFT code, r²SCAN single point (12 atoms, 75 k-points): 5 s on 4 vCPUs (Intel Xeon 6975P-C).", "Our DFT code, HSE06 single point with band energies (12 atoms, 4×4×4 k-mesh, bands at 2 k-points): 31 s on 16 vCPUs (AMD EPYC).", "Our DFT code, r²SCAN single point with band energies (12 atoms, 147 k-points, bands at 4 k-points): 5 s on 4 vCPUs (Intel Xeon 6975P-C).", "Our DFT code, r²SCAN DFPT Γ-point phonons, permittivity and Born charges with their ground state (12 atoms, 75 k-points, further k-points of its own for the field's response): 48 s on 4 vCPUs (Intel Xeon 6975P-C).", "pydefect, finite-size charge corrections, 86 runs: 1 to 4 s each on 4 vCPUs, summing to 3.6 min.", "Its runs, timed or not, include those on the perfect crystal, and the semilocal search for the defect's structures."]}}